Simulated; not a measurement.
{"material": "amorphous Si₀.₈Ti₀.₂O₁.₇₁N₀.₁₉ on GaN", "family": "amorphous insulators on GaN and silicon carbide", "design": {"channel": "GaN", "host": "Si", "guest": "Ti", "share": 0.2, "nitrogen": 0.1}, "what": "one periodic stack of amorphous Si₀.₈Ti₀.₂O₁.₇₁N₀.₁₉ and GaN(0001), with two interfaces", "formula": "Ga120Ti8H18N128O77Si32", "method": "Quenched from the melt with the learned potential PET-MAD, and partly relaxed in r²SCAN with the channel's inner planes held. The barriers use this stack's line-up, HSE06 edges for the channel, and dielectric-dependent PBE0 edges for the vibrating glass. The channel is two mirrored halves, whose backs are capped with hydrogen and face each other across a gap.", "check_against_measurements": {"summary": "Barriers for holes were compared with 18 photoemission values from three groups, mostly of simple oxides on GaN. A change of insulator within one group's values was 0.63 eV off, against 1.03 eV for predicting no change, but among the metal oxides alone it was hardly better than predicting no change. Barriers for electrons failed the same check (1.6 eV off, no better than no change), and oxynitrides, the interface's own dipole and the other properties are unchecked.", "properties": {"barrier for holes": {"bar": "missed, with an error in a change of 0.63 eV, where 0.5 was allowed and predicting no change gives 1.03", "least_change_taken_as_resolved": "0.65 eV"}}, "failed": {"barrier for electrons": "an error in a change of 1.63 eV, against a bar of 0.50 and 1.60 for predicting no change"}}, "known_limit": "Against 12 measured cases on GaN and SiC, ten of this method's conduction edges were within about 0.8 eV, as often high as low. MgO's was about 3 eV too low, and that of an oxide of Al and Ti 1.5 eV too high. So a change in the barrier for electrons between insulators was no better than predicting none.", "caveats": ["By our own rule, a cell is partly crystallised if its cations' strongest Bragg peak is over half a perfect crystal's. Glassy ones have 0.15 to 0.4 of it, and some lie between.", "The hybrid's gaps of these glasses can miss those of real films by about 2 eV either way. Silica's is 9.9 eV against a measured 8.9 (Afanas'ev and Stesmans, 2000), and MgO's barriers on GaN are 2.3 eV for holes and 0.1 for electrons, against a measured 1.2 and 2.8 (Supardan and colleagues, 2019)."], "against_photoemission": "This very pair wasn't compared. In the check's SiO₂ on GaN, the barrier for holes is within 0.1 eV of the median of 2 series of measurements (whose values span 1.2 eV). Nitrogen moves the valence edge, and this design may miss by another amount.", "quench_ps": 13.8, "partly_crystallised": false, "strongest_bragg_peak_of_the_cations": 0.281, "barriers_ev": {"electrons": 2.75, "holes": 0.967}, "r2scan_gap_at_one_k_point_ev": 1.029, "largest_force_left_ev_angstrom": 0.104, "structure_from_learned_potential": {"lattice_angstrom": [[9.567, 5.524, 0.0], [-9.567, 5.524, 0.0], [0.0, 0.0, 47.864]], "sites_fractional": [["Ga", 0.9982, 0.5062, 0.5865], ["Ga", 0.1669, 0.8318, 0.5868], ["Ga", 0.9943, 0.9932, 0.5816], ["Ga", 0.1602, 0.3304, 0.5876], ["Ga", 0.3316, 0.6669, 0.5886], ["Ga", 0.3328, 0.166, 0.5802], ["Ga", 0.4939, 0.4982, 0.5864], ["Ga", 0.6627, 0.8297, 0.5869], ["Ga", 0.5033, 0.9996, 0.5841], ["Ga", 0.6639, 0.3387, 0.588], ["Ga", 0.8317, 0.6704, 0.5853], ["Ga", 0.8329, 0.1761, 0.5882], ["N", 0.1686, 0.6677, 0.5727], ["N", 0.3332, 0.9996, 0.5726], ["N", 0.1636, 0.1632, 0.5726], ["N", 0.3265, 0.4972, 0.5741], ["N", 0.4968, 0.8295, 0.5722], ["N", 0.497, 0.3328, 0.572], ["N", 0.6604, 0.6641, 0.5725], ["N", 0.8313, 0.0036, 0.5747], ["N", 0.6651, 0.171, 0.573], ["N", 0.8292, 0.5032, 0.572], ["N", 0.0041, 0.8337, 0.5712], ["N", 0.9994, 0.3376, 0.5731], ["Ga", 0.1673, 0.6661, 0.5323], ["Ga", 0.333, 0.9982, 0.5313], ["Ga", 0.1661, 0.1674, 0.5309], ["Ga", 0.3322, 0.5002, 0.5328], ["Ga", 0.4987, 0.8314, 0.532], ["Ga", 0.502, 0.3349, 0.5313], ["Ga", 0.6658, 0.6663, 0.532], ["Ga", 0.8314, 0.0008, 0.5322], ["Ga", 0.667, 0.1682, 0.5323], ["Ga", 0.8331, 0.5003, 0.5319], ["Ga", 0.0008, 0.8321, 0.5309], ["Ga", 0.9998, 0.3343, 0.5325], ["N", 0.0, 0.5, 0.5186], ["N", 0.1667, 0.8333, 0.5186], ["N", 0.0, 0.0, 0.5186], ["N", 0.1667, 0.3333, 0.5186], ["N", 0.3333, 0.6667, 0.5186], ["N", 0.3333, 0.1667, 0.5186], ["N", 0.5, 0.5, 0.5186], ["N", 0.6667, 0.8333, 0.5186], ["N", 0.5, 0.0, 0.5186], ["N", 0.6667, 0.3333, 0.5186], ["N", 0.8333, 0.6667, 0.5186], ["N", 0.8333, 0.1667, 0.5186], ["Ga", 0.0, 0.5, 0.4777], ["Ga", 0.1667, 0.8333, 0.4777], ["Ga", 0.0, 0.0, 0.4777], ["Ga", 0.1667, 0.3333, 0.4777], ["Ga", 0.3333, 0.6667, 0.4777], ["Ga", 0.3333, 0.1667, 0.4777], ["Ga", 0.5, 0.5, 0.4777], ["Ga", 0.6667, 0.8333, 0.4777], ["Ga", 0.5, 0.0, 0.4777], ["Ga", 0.6667, 0.3333, 0.4777], ["Ga", 0.8333, 0.6667, 0.4777], ["Ga", 0.8333, 0.1667, 0.4777], ["N", 0.1667, 0.6667, 0.4643], ["N", 0.3333, 1.0, 0.4643], ["N", 0.1667, 0.1667, 0.4643], ["N", 0.3333, 0.5, 0.4643], ["N", 0.5, 0.8333, 0.4643], ["N", 0.5, 0.3333, 0.4643], ["N", 0.6667, 0.6667, 0.4643], ["N", 0.8333, 1.0, 0.4643], ["N", 0.6667, 0.1667, 0.4643], ["N", 0.8333, 0.5, 0.4643], ["N", 0.0, 0.8333, 0.4643], ["N", 1.0, 0.3333, 0.4643], ["Ga", 0.1667, 0.6667, 0.4234], ["Ga", 0.3333, 1.0, 0.4234], ["Ga", 0.1667, 0.1667, 0.4234], ["Ga", 0.3333, 0.5, 0.4234], ["Ga", 0.5, 0.8333, 0.4234], ["Ga", 0.5, 0.3333, 0.4234], ["Ga", 0.6667, 0.6667, 0.4234], ["Ga", 0.8333, 1.0, 0.4234], ["Ga", 0.6667, 0.1667, 0.4234], ["Ga", 0.8333, 0.5, 0.4234], ["Ga", 0.0, 0.8333, 0.4234], ["Ga", 1.0, 0.3333, 0.4234], ["N", 0.0, 0.5, 0.41], ["N", 0.1667, 0.8333, 0.41], ["N", 0.0, 0.0, 0.41], ["N", 0.1667, 0.3333, 0.41], ["N", 0.3333, 0.6667, 0.41], ["N", 0.3333, 0.1667, 0.41], ["N", 0.5, 0.5, 0.41], ["N", 0.6667, 0.8333, 0.41], ["N", 0.5, 0.0, 0.41], ["N", 0.6667, 0.3333, 0.41], ["N", 0.8333, 0.6667, 0.41], ["N", 0.8333, 0.1667, 0.41], ["Ga", 0.0, 0.5, 0.3691], ["Ga", 0.1667, 0.8333, 0.3691], ["Ga", 0.0, 0.0, 0.3691], ["Ga", 0.1667, 0.3333, 0.3691], ["Ga", 0.3333, 0.6667, 0.3691], ["Ga", 0.3333, 0.1667, 0.3691], ["Ga", 0.5, 0.5, 0.3691], ["Ga", 0.6667, 0.8333, 0.3691], ["Ga", 0.5, 0.0, 0.3691], ["Ga", 0.6667, 0.3333, 0.3691], ["Ga", 0.8333, 0.6667, 0.3691], ["Ga", 0.8333, 0.1667, 0.3691], ["N", 0.1667, 0.6667, 0.3558], ["N", 0.3333, 1.0, 0.3558], ["N", 0.1667, 0.1667, 0.3558], ["N", 0.3333, 0.5, 0.3558], ["N", 0.5, 0.8333, 0.3558], ["N", 0.5, 0.3333, 0.3558], ["N", 0.6667, 0.6667, 0.3558], ["N", 0.8333, 1.0, 0.3558], ["N", 0.6667, 0.1667, 0.3558], ["N", 0.8333, 0.5, 0.3558], ["N", 0.0, 0.8333, 0.3558], ["N", 1.0, 0.3333, 0.3558], ["H", 0.3333, 1.0, 0.3345], ["H", 0.1667, 0.1667, 0.3345], ["H", 0.3333, 0.5, 0.3345], ["H", 0.5, 0.8333, 0.3345], ["H", 0.6667, 0.6667, 0.3345], ["H", 0.6667, 0.1667, 0.3345], ["H", 0.8333, 0.5, 0.3345], ["H", 0.0, 0.8333, 0.3345], ["H", 1.0, 0.3333, 0.3345], ["Ga", 0.007, 0.5, 0.0012], ["Ga", 0.1714, 0.8321, 0.9993], ["Ga", 0.9985, 0.002, 0.0057], ["Ga", 0.1635, 0.3349, 0.9987], ["Ga", 0.3379, 0.6691, 0.9996], ["Ga", 0.3409, 0.1787, 0.9996], ["Ga", 0.4856, 0.4821, 0.996], ["Ga", 0.6581, 0.8307, 0.9974], ["Ga", 0.5099, 0.0014, 0.0033], ["Ga", 0.6669, 0.3274, 0.0009], ["Ga", 0.8301, 0.6647, 0.0059], ["Ga", 0.8264, 0.1671, 0.9998], ["N", 0.1703, 0.6678, 0.0144], ["N", 0.3362, 0.0051, 0.011], ["N", 0.1661, 0.1662, 0.0132], ["N", 0.3341, 0.4992, 0.0127], ["N", 0.4998, 0.8302, 0.0153], ["N", 0.5083, 0.337, 0.0149], ["N", 0.6597, 0.6593, 0.0112], ["N", 0.8285, 0.9964, 0.0116], ["N", 0.6713, 0.1718, 0.0174], ["N", 0.8374, 0.5007, 0.012], ["N", 0.0008, 0.8339, 0.0124], ["N", 0.0011, 0.3333, 0.0151], ["Ga", 0.1679, 0.6662, 0.0545], ["Ga", 0.3344, 0.0016, 0.0535], ["Ga", 0.1684, 0.169, 0.0546], ["Ga", 0.3339, 0.5001, 0.0534], ["Ga", 0.4995, 0.8321, 0.0549], ["Ga", 0.5017, 0.3349, 0.0546], ["Ga", 0.6624, 0.6647, 0.0536], ["Ga", 0.8303, 0.9998, 0.0541], ["Ga", 0.6679, 0.1679, 0.0561], ["Ga", 0.8336, 0.4976, 0.0545], ["Ga", 0.0016, 0.8335, 0.0553], ["Ga", 0.0007, 0.3333, 0.0546], ["N", 0.0, 0.5, 0.0676], ["N", 0.1667, 0.8333, 0.0676], ["N", 0.0, 0.0, 0.0676], ["N", 0.1667, 0.3333, 0.0676], ["N", 0.3333, 0.6667, 0.0676], ["N", 0.3333, 0.1667, 0.0676], ["N", 0.5, 0.5, 0.0676], ["N", 0.6667, 0.8333, 0.0676], ["N", 0.5, 0.0, 0.0676], ["N", 0.6667, 0.3333, 0.0676], ["N", 0.8333, 0.6667, 0.0676], ["N", 0.8333, 0.1667, 0.0676], ["Ga", 0.0, 0.5, 0.1085], ["Ga", 0.1667, 0.8333, 0.1085], ["Ga", 0.0, 0.0, 0.1085], ["Ga", 0.1667, 0.3333, 0.1085], ["Ga", 0.3333, 0.6667, 0.1085], ["Ga", 0.3333, 0.1667, 0.1085], ["Ga", 0.5, 0.5, 0.1085], ["Ga", 0.6667, 0.8333, 0.1085], ["Ga", 0.5, 0.0, 0.1085], ["Ga", 0.6667, 0.3333, 0.1085], ["Ga", 0.8333, 0.6667, 0.1085], ["Ga", 0.8333, 0.1667, 0.1085], ["N", 0.1667, 0.6667, 0.1219], ["N", 0.3333, 1.0, 0.1219], ["N", 0.1667, 0.1667, 0.1219], ["N", 0.3333, 0.5, 0.1219], ["N", 0.5, 0.8333, 0.1219], ["N", 0.5, 0.3333, 0.1219], ["N", 0.6667, 0.6667, 0.1219], ["N", 0.8333, 1.0, 0.1219], ["N", 0.6667, 0.1667, 0.1219], ["N", 0.8333, 0.5, 0.1219], ["N", 0.0, 0.8333, 0.1219], ["N", 1.0, 0.3333, 0.1219], ["Ga", 0.1667, 0.6667, 0.1628], ["Ga", 0.3333, 1.0, 0.1628], ["Ga", 0.1667, 0.1667, 0.1628], ["Ga", 0.3333, 0.5, 0.1628], ["Ga", 0.5, 0.8333, 0.1628], ["Ga", 0.5, 0.3333, 0.1628], ["Ga", 0.6667, 0.6667, 0.1628], ["Ga", 0.8333, 1.0, 0.1628], ["Ga", 0.6667, 0.1667, 0.1628], ["Ga", 0.8333, 0.5, 0.1628], ["Ga", 0.0, 0.8333, 0.1628], ["Ga", 1.0, 0.3333, 0.1628], ["N", 0.0, 0.5, 0.1762], ["N", 0.1667, 0.8333, 0.1762], ["N", 0.0, 0.0, 0.1762], ["N", 0.1667, 0.3333, 0.1762], ["N", 0.3333, 0.6667, 0.1762], ["N", 0.3333, 0.1667, 0.1762], ["N", 0.5, 0.5, 0.1762], ["N", 0.6667, 0.8333, 0.1762], ["N", 0.5, 0.0, 0.1762], ["N", 0.6667, 0.3333, 0.1762], ["N", 0.8333, 0.6667, 0.1762], ["N", 0.8333, 0.1667, 0.1762], ["Ga", 0.0, 0.5, 0.217], ["Ga", 0.1667, 0.8333, 0.217], ["Ga", 0.0, 0.0, 0.217], ["Ga", 0.1667, 0.3333, 0.217], ["Ga", 0.3333, 0.6667, 0.217], ["Ga", 0.3333, 0.1667, 0.217], ["Ga", 0.5, 0.5, 0.217], ["Ga", 0.6667, 0.8333, 0.217], ["Ga", 0.5, 0.0, 0.217], ["Ga", 0.6667, 0.3333, 0.217], ["Ga", 0.8333, 0.6667, 0.217], ["Ga", 0.8333, 0.1667, 0.217], ["N", 0.1667, 0.6667, 0.2304], ["N", 0.3333, 1.0, 0.2304], ["N", 0.1667, 0.1667, 0.2304], ["N", 0.3333, 0.5, 0.2304], ["N", 0.5, 0.8333, 0.2304], ["N", 0.5, 0.3333, 0.2304], ["N", 0.6667, 0.6667, 0.2304], ["N", 0.8333, 1.0, 0.2304], ["N", 0.6667, 0.1667, 0.2304], ["N", 0.8333, 0.5, 0.2304], ["N", 0.0, 0.8333, 0.2304], ["N", 1.0, 0.3333, 0.2304], ["H", 0.3333, 1.0, 0.2517], ["H", 0.1667, 0.1667, 0.2517], ["H", 0.3333, 0.5, 0.2517], ["H", 0.5, 0.8333, 0.2517], ["H", 0.6667, 0.6667, 0.2517], ["H", 0.6667, 0.1667, 0.2517], ["H", 0.8333, 0.5, 0.2517], ["H", 0.0, 0.8333, 0.2517], ["H", 1.0, 0.3333, 0.2517], ["O", 0.1943, 0.4263, 0.6664], ["O", 0.9967, 0.3837, 0.7887], ["O", 0.9626, 0.8738, 0.7378], ["O", 0.6479, 0.285, 0.964], ["O", 0.8423, 0.9978, 0.712], ["Si", 0.5827, 0.4473, 0.6436], ["O", 0.6858, 0.6006, 0.6578], ["O", 0.2871, 0.6494, 0.7128], ["O", 0.7501, 0.5005, 0.7259], ["O", 0.4492, 0.5284, 0.9511], ["O", 0.4527, 0.5007, 0.7223], ["Si", 0.5928, 0.2498, 0.7649], ["N", 0.1821, 0.83, 0.6259], ["O", 0.4649, 0.4384, 0.8233], ["Si", 0.6107, 0.1353, 0.9506], ["O", 0.7538, 0.2976, 0.7627], ["Ti", 0.6186, 0.5427, 0.7384], ["Si", 0.599, 0.7692, 0.7746], ["Si", 0.2467, 0.7483, 0.8886], ["O", 0.2205, 0.0039, 0.9155], ["Si", 0.1231, 0.2654, 0.6559], ["O", 0.1451, 0.781, 0.9629], ["O", 0.1897, 0.6766, 0.7622], ["O", 0.4927, 0.3421, 0.6693], ["O", 0.1724, 0.6608, 0.9165], ["O", 0.5793, 0.39, 0.7722], ["O", 0.3816, 0.8771, 0.6666], ["O", 0.5805, 0.6343, 0.865], ["Si", 0.5878, 0.5135, 0.8484], ["Ti", 0.5461, 0.8714, 0.6509], ["O", 0.7074, 0.5577, 0.823], ["O", 0.6063, 0.431, 0.8743], ["Ti", 0.153, 0.1215, 0.9063], ["Si", 0.1624, 0.6418, 0.8456], ["O", 0.8845, 0.156, 0.7643], ["O", 0.8466, 0.4042, 0.6792], ["Si", 0.1869, 0.6726, 0.9496], ["O", 0.0534, 0.6685, 0.718], ["O", 0.2148, 0.1998, 0.6678], ["Si", 0.9058, 0.3091, 0.7608], ["O", 0.3719, 0.9017, 0.8964], ["O", 0.4726, 0.461, 0.6234], ["N", 0.5966, 0.6146, 0.7746], ["Si", 0.0154, 0.3494, 0.9482], ["Ti", 0.9027, 0.4946, 0.7119], ["O", 0.9643, 0.342, 0.9161], ["O", 0.3451, 0.1001, 0.6957], ["O", 0.2201, 0.7147, 0.8156], ["O", 0.3338, 0.6611, 0.6278], ["O", 0.8232, 0.2237, 0.6243], ["Si", 0.6497, 0.9286, 0.828], ["Si", 0.6163, 0.7699, 0.8834], ["Si", 0.6177, 0.1887, 0.821], ["Si", 0.3402, 0.9416, 0.6403], ["O", 0.4818, 0.1783, 0.8975], ["Si", 0.5959, 0.2807, 0.8756], ["O", 0.4815, 0.9723, 0.6222], ["O", 0.5116, 0.1651, 0.7377], ["O", 0.0498, 0.513, 0.9611], ["Si", 0.8425, 0.0145, 0.6782], ["O", 0.7751, 0.8547, 0.8952], ["N", 0.7643, 0.8918, 0.7657], ["Si", 0.21, 0.7232, 0.7294], ["O", 0.8509, 0.7732, 0.6172], ["O", 0.5099, 0.7276, 0.9104], ["Si", 0.3537, 0.19, 0.6687], ["N", 0.2842, 0.3001, 0.9131], ["O", 0.9807, 0.066, 0.9243], ["O", 0.6929, 0.0009, 0.6706], ["Si", 0.3097, 0.364, 0.9447], ["Si", 0.9003, 0.0171, 0.8938], ["Si", 0.1228, 0.7064, 0.7894], ["O", 0.6938, 0.1413, 0.923], ["O", 0.8809, 0.2403, 0.9653], ["Si", 0.3531, 0.057, 0.727], ["O", 0.5619, 0.8045, 0.8054], ["Ti", 0.8278, 0.3712, 0.6412], ["O", 0.3542, 0.0967, 0.6422], ["O", 0.8113, 0.0131, 0.8163], ["O", 0.3685, 0.3029, 0.9705], ["Si", 0.8738, 0.034, 0.7847], ["O", 0.1369, 0.6432, 0.6683], ["N", 0.9772, 0.5343, 0.6243], ["O", 0.0308, 0.4849, 0.8405], ["O", 0.1134, 0.2555, 0.6224], ["O", 0.6884, 0.7236, 0.7217], ["N", 0.3444, 0.696, 0.96], ["O", 0.7758, 0.3223, 0.8194], ["O", 0.6335, 0.836, 0.624], ["Ti", 0.4659, 0.6691, 0.7157], ["O", 0.8503, 0.8821, 0.6657], ["Si", 0.3765, 0.0334, 0.913], ["O", 0.9621, 0.5876, 0.798], ["Si", 0.9347, 0.4415, 0.8125], ["O", 0.4421, 0.0503, 0.944], ["O", 0.5367, 0.2193, 0.8449], ["Si", 0.0619, 0.683, 0.6436], ["O", 0.2546, 0.0874, 0.7476], ["O", 0.4835, 0.7114, 0.6772], ["O", 0.4969, 0.7629, 0.7493], ["O", 0.122, 0.8506, 0.7859], ["O", 0.9548, 0.7162, 0.6612], ["Si", 0.5851, 0.4985, 0.7982], ["Si", 0.4844, 0.6922, 0.944], ["O", 0.628, 0.7837, 0.961], ["Ti", 0.0937, 0.9667, 0.7645], ["O", 0.9688, 0.1653, 0.6693], ["Si", 0.8308, 0.743, 0.6504], ["O", 0.7511, 0.3034, 0.8814], ["O", 0.6044, 0.0437, 0.8284], ["O", 0.3062, 0.8933, 0.7288], ["O", 0.8398, 0.1183, 0.8838], ["O", 0.9648, 0.3916, 0.732], ["O", 0.0295, 0.0545, 0.7864], ["O", 0.0366, 0.0536, 0.8748], ["N", 0.1611, 0.3502, 0.9595], ["O", 0.2866, 0.656, 0.8668], ["Si", 0.8166, 0.2302, 0.9009], ["O", 0.1259, 0.7375, 0.8668], ["Si", 0.817, 0.8741, 0.7331], ["Ti", 0.282, 0.6158, 0.664], ["O", 0.5291, 0.1581, 0.7925], ["O", 0.6211, 0.0285, 0.9726], ["O", 0.614, 0.8726, 0.8595], ["N", 0.6699, 0.377, 0.6267]]}, "structure_after_r2scan": {"lattice_angstrom": [[9.567, 5.524, 0.0], [-9.567, 5.524, 0.0], [0.0, 0.0, 47.864]], "sites_fractional": [["Ga", 0.0, 0.5062, 0.5867], ["Ga", 0.1685, 0.8315, 0.5867], ["Ga", 0.9956, 0.9932, 0.5827], ["Ga", 0.1604, 0.3274, 0.588], ["Ga", 0.3321, 0.6652, 0.5884], ["Ga", 0.3345, 0.1656, 0.5811], ["Ga", 0.4955, 0.4975, 0.5865], ["Ga", 0.6631, 0.8293, 0.5874], ["Ga", 0.5045, 0.9986, 0.5838], ["Ga", 0.6657, 0.3385, 0.588], ["Ga", 0.8331, 0.6701, 0.5854], ["Ga", 0.8341, 0.1759, 0.5881], ["N", 0.1699, 0.6675, 0.5725], ["N", 0.3346, 0.9995, 0.5725], ["N", 0.165, 0.1622, 0.5727], ["N", 0.3271, 0.4951, 0.5742], ["N", 0.4976, 0.8283, 0.5721], ["N", 0.4983, 0.3324, 0.5721], ["N", 0.6618, 0.6643, 0.5726], ["N", 0.8322, 0.003, 0.5747], ["N", 0.6664, 0.1707, 0.5729], ["N", 0.8311, 0.5031, 0.5721], ["N", 0.005, 0.8339, 0.5714], ["N", 0.0012, 0.3373, 0.5732], ["Ga", 0.1673, 0.6661, 0.5324], ["Ga", 0.3331, 0.9986, 0.5315], ["Ga", 0.1663, 0.1672, 0.5313], ["Ga", 0.3321, 0.4998, 0.5331], ["Ga", 0.4989, 0.8313, 0.532], ["Ga", 0.5019, 0.3347, 0.5315], ["Ga", 0.6658, 0.6664, 0.5323], ["Ga", 0.8316, 0.0007, 0.5325], ["Ga", 0.6672, 0.1683, 0.5324], ["Ga", 0.8332, 0.5004, 0.5321], ["Ga", 0.0009, 0.8324, 0.5312], ["Ga", 0.0002, 0.3345, 0.5327], ["N", 0.0, 0.5, 0.5186], ["N", 0.1667, 0.8333, 0.5186], ["N", 0.0, 0.0, 0.5186], ["N", 0.1667, 0.3333, 0.5186], ["N", 0.3333, 0.6667, 0.5186], ["N", 0.3333, 0.1667, 0.5186], ["N", 0.5, 0.5, 0.5186], ["N", 0.6667, 0.8333, 0.5186], ["N", 0.5, 0.0, 0.5186], ["N", 0.6667, 0.3333, 0.5186], ["N", 0.8333, 0.6667, 0.5186], ["N", 0.8333, 0.1667, 0.5186], ["Ga", 0.0, 0.5, 0.4777], ["Ga", 0.1667, 0.8333, 0.4777], ["Ga", 0.0, 0.0, 0.4777], ["Ga", 0.1667, 0.3333, 0.4777], ["Ga", 0.3333, 0.6667, 0.4777], ["Ga", 0.3333, 0.1667, 0.4777], ["Ga", 0.5, 0.5, 0.4777], ["Ga", 0.6667, 0.8333, 0.4777], ["Ga", 0.5, 0.0, 0.4777], ["Ga", 0.6667, 0.3333, 0.4777], ["Ga", 0.8333, 0.6667, 0.4777], ["Ga", 0.8333, 0.1667, 0.4777], ["N", 0.1667, 0.6667, 0.4643], ["N", 0.3333, 1.0, 0.4643], ["N", 0.1667, 0.1667, 0.4643], ["N", 0.3333, 0.5, 0.4643], ["N", 0.5, 0.8333, 0.4643], ["N", 0.5, 0.3333, 0.4643], ["N", 0.6667, 0.6667, 0.4643], ["N", 0.8333, 1.0, 0.4643], ["N", 0.6667, 0.1667, 0.4643], ["N", 0.8333, 0.5, 0.4643], ["N", 0.0, 0.8333, 0.4643], ["N", 1.0, 0.3333, 0.4643], ["Ga", 0.1667, 0.6667, 0.4234], ["Ga", 0.3333, 1.0, 0.4234], ["Ga", 0.1667, 0.1667, 0.4234], ["Ga", 0.3333, 0.5, 0.4234], ["Ga", 0.5, 0.8333, 0.4234], ["Ga", 0.5, 0.3333, 0.4234], ["Ga", 0.6667, 0.6667, 0.4234], ["Ga", 0.8333, 1.0, 0.4234], ["Ga", 0.6667, 0.1667, 0.4234], ["Ga", 0.8333, 0.5, 0.4234], ["Ga", 0.0, 0.8333, 0.4234], ["Ga", 1.0, 0.3333, 0.4234], ["N", 0.0, 0.5, 0.41], ["N", 0.1667, 0.8333, 0.41], ["N", 0.0, 0.0, 0.41], ["N", 0.1667, 0.3333, 0.41], ["N", 0.3333, 0.6667, 0.41], ["N", 0.3333, 0.1667, 0.41], ["N", 0.5, 0.5, 0.41], ["N", 0.6667, 0.8333, 0.41], ["N", 0.5, 0.0, 0.41], ["N", 0.6667, 0.3333, 0.41], ["N", 0.8333, 0.6667, 0.41], ["N", 0.8333, 0.1667, 0.41], ["Ga", 0.0, 0.5, 0.3691], ["Ga", 0.1667, 0.8333, 0.3691], ["Ga", 0.0, 0.0, 0.3691], ["Ga", 0.1667, 0.3333, 0.3691], ["Ga", 0.3333, 0.6667, 0.3691], ["Ga", 0.3333, 0.1667, 0.3691], ["Ga", 0.5, 0.5, 0.3691], ["Ga", 0.6667, 0.8333, 0.3691], ["Ga", 0.5, 0.0, 0.3691], ["Ga", 0.6667, 0.3333, 0.3691], ["Ga", 0.8333, 0.6667, 0.3691], ["Ga", 0.8333, 0.1667, 0.3691], ["N", 0.1667, 0.6667, 0.3558], ["N", 0.3333, 1.0, 0.3558], ["N", 0.1667, 0.1667, 0.3558], ["N", 0.3333, 0.5, 0.3558], ["N", 0.5, 0.8333, 0.3558], ["N", 0.5, 0.3333, 0.3558], ["N", 0.6667, 0.6667, 0.3558], ["N", 0.8333, 1.0, 0.3558], ["N", 0.6667, 0.1667, 0.3558], ["N", 0.8333, 0.5, 0.3558], ["N", 0.0, 0.8333, 0.3558], ["N", 1.0, 0.3333, 0.3558], ["H", 0.3333, 1.0, 0.3345], ["H", 0.1667, 0.1667, 0.3345], ["H", 0.3333, 0.5, 0.3345], ["H", 0.5, 0.8333, 0.3345], ["H", 0.6667, 0.6667, 0.3345], ["H", 0.6667, 0.1667, 0.3345], ["H", 0.8333, 0.5, 0.3345], ["H", 0.0, 0.8333, 0.3345], ["H", 1.0, 0.3333, 0.3345], ["Ga", 0.006, 0.4987, 0.0005], ["Ga", 0.1723, 0.8317, 0.9993], ["Ga", 0.9995, 0.0031, 0.0055], ["Ga", 0.1628, 0.3338, 0.999], ["Ga", 0.3357, 0.6672, 0.9992], ["Ga", 0.3373, 0.1755, 0.9981], ["Ga", 0.4931, 0.4975, 0.9964], ["Ga", 0.658, 0.8349, 0.9968], ["Ga", 0.5094, 0.001, 0.0028], ["Ga", 0.6634, 0.3259, 0.9992], ["Ga", 0.8314, 0.6658, 0.0053], ["Ga", 0.8248, 0.1668, 0.9997], ["N", 0.169, 0.666, 0.0144], ["N", 0.3368, 0.0049, 0.0112], ["N", 0.1665, 0.1669, 0.0136], ["N", 0.334, 0.4991, 0.0129], ["N", 0.4977, 0.829, 0.015], ["N", 0.5047, 0.3404, 0.0127], ["N", 0.6637, 0.6649, 0.0119], ["N", 0.829, 0.9973, 0.0117], ["N", 0.6692, 0.1729, 0.0171], ["N", 0.8355, 0.4994, 0.0113], ["N", 0.0021, 0.8345, 0.0124], ["N", 0.0008, 0.3338, 0.0151], ["Ga", 0.1678, 0.6659, 0.0543], ["Ga", 0.3345, 0.0018, 0.0533], ["Ga", 0.1686, 0.1691, 0.0545], ["Ga", 0.3336, 0.5001, 0.0534], ["Ga", 0.4991, 0.8319, 0.0546], ["Ga", 0.5013, 0.3354, 0.0533], ["Ga", 0.6632, 0.6657, 0.0536], ["Ga", 0.8303, 0.9998, 0.0539], ["Ga", 0.6676, 0.168, 0.0558], ["Ga", 0.8333, 0.4971, 0.054], ["Ga", 0.0017, 0.8336, 0.0551], ["Ga", 0.0007, 0.3334, 0.0545], ["N", 0.0, 0.5, 0.0676], ["N", 0.1667, 0.8333, 0.0676], ["N", 0.0, 0.0, 0.0676], ["N", 0.1667, 0.3333, 0.0676], ["N", 0.3333, 0.6667, 0.0676], ["N", 0.3333, 0.1667, 0.0676], ["N", 0.5, 0.5, 0.0676], ["N", 0.6667, 0.8333, 0.0676], ["N", 0.5, 0.0, 0.0676], ["N", 0.6667, 0.3333, 0.0676], ["N", 0.8333, 0.6667, 0.0676], ["N", 0.8333, 0.1667, 0.0676], ["Ga", 0.0, 0.5, 0.1085], ["Ga", 0.1667, 0.8333, 0.1085], ["Ga", 0.0, 0.0, 0.1085], ["Ga", 0.1667, 0.3333, 0.1085], ["Ga", 0.3333, 0.6667, 0.1085], ["Ga", 0.3333, 0.1667, 0.1085], ["Ga", 0.5, 0.5, 0.1085], ["Ga", 0.6667, 0.8333, 0.1085], ["Ga", 0.5, 0.0, 0.1085], ["Ga", 0.6667, 0.3333, 0.1085], ["Ga", 0.8333, 0.6667, 0.1085], ["Ga", 0.8333, 0.1667, 0.1085], ["N", 0.1667, 0.6667, 0.1219], ["N", 0.3333, 1.0, 0.1219], ["N", 0.1667, 0.1667, 0.1219], ["N", 0.3333, 0.5, 0.1219], ["N", 0.5, 0.8333, 0.1219], ["N", 0.5, 0.3333, 0.1219], ["N", 0.6667, 0.6667, 0.1219], ["N", 0.8333, 1.0, 0.1219], ["N", 0.6667, 0.1667, 0.1219], ["N", 0.8333, 0.5, 0.1219], ["N", 0.0, 0.8333, 0.1219], ["N", 1.0, 0.3333, 0.1219], ["Ga", 0.1667, 0.6667, 0.1628], ["Ga", 0.3333, 1.0, 0.1628], ["Ga", 0.1667, 0.1667, 0.1628], ["Ga", 0.3333, 0.5, 0.1628], ["Ga", 0.5, 0.8333, 0.1628], ["Ga", 0.5, 0.3333, 0.1628], ["Ga", 0.6667, 0.6667, 0.1628], ["Ga", 0.8333, 1.0, 0.1628], ["Ga", 0.6667, 0.1667, 0.1628], ["Ga", 0.8333, 0.5, 0.1628], ["Ga", 0.0, 0.8333, 0.1628], ["Ga", 1.0, 0.3333, 0.1628], ["N", 0.0, 0.5, 0.1762], ["N", 0.1667, 0.8333, 0.1762], ["N", 0.0, 0.0, 0.1762], ["N", 0.1667, 0.3333, 0.1762], ["N", 0.3333, 0.6667, 0.1762], ["N", 0.3333, 0.1667, 0.1762], ["N", 0.5, 0.5, 0.1762], ["N", 0.6667, 0.8333, 0.1762], ["N", 0.5, 0.0, 0.1762], ["N", 0.6667, 0.3333, 0.1762], ["N", 0.8333, 0.6667, 0.1762], ["N", 0.8333, 0.1667, 0.1762], ["Ga", 0.0, 0.5, 0.217], ["Ga", 0.1667, 0.8333, 0.217], ["Ga", 0.0, 0.0, 0.217], ["Ga", 0.1667, 0.3333, 0.217], ["Ga", 0.3333, 0.6667, 0.217], ["Ga", 0.3333, 0.1667, 0.217], ["Ga", 0.5, 0.5, 0.217], ["Ga", 0.6667, 0.8333, 0.217], ["Ga", 0.5, 0.0, 0.217], ["Ga", 0.6667, 0.3333, 0.217], ["Ga", 0.8333, 0.6667, 0.217], ["Ga", 0.8333, 0.1667, 0.217], ["N", 0.1667, 0.6667, 0.2304], ["N", 0.3333, 1.0, 0.2304], ["N", 0.1667, 0.1667, 0.2304], ["N", 0.3333, 0.5, 0.2304], ["N", 0.5, 0.8333, 0.2304], ["N", 0.5, 0.3333, 0.2304], ["N", 0.6667, 0.6667, 0.2304], ["N", 0.8333, 1.0, 0.2304], ["N", 0.6667, 0.1667, 0.2304], ["N", 0.8333, 0.5, 0.2304], ["N", 0.0, 0.8333, 0.2304], ["N", 1.0, 0.3333, 0.2304], ["H", 0.3333, 1.0, 0.2517], ["H", 0.1667, 0.1667, 0.2517], ["H", 0.3333, 0.5, 0.2517], ["H", 0.5, 0.8333, 0.2517], ["H", 0.6667, 0.6667, 0.2517], ["H", 0.6667, 0.1667, 0.2517], ["H", 0.8333, 0.5, 0.2517], ["H", 0.0, 0.8333, 0.2517], ["H", 1.0, 0.3333, 0.2517], ["O", 0.1904, 0.417, 0.6656], ["O", 0.9607, 0.3608, 0.7938], ["O", 0.9418, 0.8405, 0.7392], ["O", 0.6431, 0.2728, 0.9629], ["O", 0.8408, 0.9834, 0.7135], ["Si", 0.5853, 0.4459, 0.6438], ["O", 0.6892, 0.5977, 0.6582], ["O", 0.276, 0.6327, 0.7122], ["O", 0.7288, 0.474, 0.7268], ["O", 0.4462, 0.5092, 0.9545], ["O", 0.4394, 0.4869, 0.7207], ["Si", 0.5628, 0.2241, 0.7692], ["N", 0.187, 0.8301, 0.6257], ["O", 0.4537, 0.4199, 0.8236], ["Si", 0.6115, 0.1232, 0.9503], ["O", 0.7166, 0.2472, 0.7681], ["Ti", 0.6002, 0.5233, 0.7382], ["Si", 0.58, 0.7533, 0.7745], ["Si", 0.2411, 0.7554, 0.8879], ["O", 0.2213, 0.0093, 0.9169], ["Si", 0.1213, 0.2552, 0.656], ["O", 0.1498, 0.7809, 0.9631], ["O", 0.1764, 0.6533, 0.7614], ["O", 0.4949, 0.3402, 0.6693], ["O", 0.1693, 0.6687, 0.9161], ["O", 0.5668, 0.3763, 0.7725], ["O", 0.3904, 0.8853, 0.6666], ["O", 0.5756, 0.627, 0.8646], ["Si", 0.58, 0.5057, 0.8474], ["Ti", 0.5484, 0.8707, 0.6519], ["O", 0.6964, 0.5598, 0.8214], ["O", 0.5987, 0.4154, 0.8713], ["Ti", 0.1498, 0.1208, 0.9045], ["Si", 0.1479, 0.6387, 0.8462], ["O", 0.8788, 0.1359, 0.7698], ["O", 0.8454, 0.393, 0.6799], ["Si", 0.187, 0.671, 0.949], ["O", 0.0349, 0.6367, 0.7175], ["O", 0.2172, 0.1938, 0.6677], ["Si", 0.8758, 0.2772, 0.766], ["O", 0.3689, 0.9086, 0.8953], ["O", 0.476, 0.4607, 0.6235], ["N", 0.5687, 0.594, 0.7737], ["Si", 0.0162, 0.3467, 0.9483], ["Ti", 0.8813, 0.4647, 0.7145], ["O", 0.9659, 0.337, 0.9163], ["O", 0.3562, 0.0968, 0.6951], ["O", 0.2076, 0.6949, 0.8154], ["O", 0.3326, 0.6557, 0.6273], ["O", 0.8262, 0.2262, 0.624], ["Si", 0.6376, 0.9122, 0.8275], ["Si", 0.6061, 0.7625, 0.8824], ["Si", 0.6039, 0.1777, 0.8238], ["Si", 0.3454, 0.9435, 0.6399], ["O", 0.4878, 0.1898, 0.9039], ["Si", 0.5935, 0.2716, 0.8788], ["O", 0.4848, 0.9714, 0.6216], ["O", 0.4812, 0.1327, 0.7426], ["O", 0.051, 0.5116, 0.9606], ["Si", 0.8429, 0.0065, 0.6799], ["O", 0.768, 0.8552, 0.8921], ["N", 0.7485, 0.8718, 0.7663], ["Si", 0.1936, 0.7011, 0.7287], ["O", 0.8526, 0.7707, 0.6175], ["O", 0.5066, 0.7098, 0.9109], ["Si", 0.358, 0.187, 0.6687], ["N", 0.2723, 0.3022, 0.9112], ["O", 0.9745, 0.0629, 0.9219], ["O", 0.6948, 0.9964, 0.6722], ["Si", 0.3008, 0.3433, 0.9444], ["Si", 0.8968, 0.0162, 0.8912], ["Si", 0.1151, 0.6904, 0.7887], ["O", 0.6962, 0.1267, 0.923], ["O", 0.8795, 0.2434, 0.9656], ["Si", 0.3339, 0.0381, 0.7263], ["O", 0.5416, 0.7904, 0.805], ["Ti", 0.8308, 0.3716, 0.6417], ["O", 0.3589, 0.0989, 0.6411], ["O", 0.8005, 0.9659, 0.8192], ["O", 0.3416, 0.249, 0.9644], ["Si", 0.862, 0.0037, 0.7874], ["O", 0.1469, 0.6483, 0.668], ["N", 0.9811, 0.5344, 0.6245], ["O", 0.0054, 0.4883, 0.8431], ["O", 0.11, 0.2447, 0.6224], ["O", 0.6735, 0.7067, 0.7218], ["N", 0.341, 0.6839, 0.9592], ["O", 0.746, 0.3323, 0.8227], ["O", 0.6343, 0.8352, 0.6244], ["Ti", 0.4564, 0.6583, 0.7156], ["O", 0.8512, 0.8772, 0.6662], ["Si", 0.3757, 0.0341, 0.9149], ["O", 0.9505, 0.5816, 0.797], ["Si", 0.9092, 0.4391, 0.815], ["O", 0.4419, 0.0288, 0.9449], ["O", 0.5268, 0.1667, 0.8527], ["Si", 0.0673, 0.6835, 0.6438], ["O", 0.2252, 0.0708, 0.7426], ["O", 0.4789, 0.7066, 0.6771], ["O", 0.4845, 0.7549, 0.7485], ["O", 0.1325, 0.8421, 0.784], ["O", 0.9599, 0.716, 0.6612], ["Si", 0.569, 0.4857, 0.7977], ["Si", 0.4798, 0.6752, 0.9444], ["O", 0.6226, 0.7684, 0.9615], ["Ti", 0.0818, 0.9443, 0.7636], ["O", 0.9697, 0.1563, 0.6705], ["Si", 0.834, 0.7398, 0.6508], ["O", 0.7531, 0.309, 0.885], ["O", 0.632, 0.0513, 0.8214], ["O", 0.2796, 0.8719, 0.7268], ["O", 0.8389, 0.1206, 0.8816], ["O", 0.9298, 0.359, 0.7368], ["O", 0.0167, 0.0224, 0.7874], ["O", 0.0342, 0.0525, 0.8728], ["N", 0.1584, 0.342, 0.9599], ["O", 0.2725, 0.653, 0.8674], ["Si", 0.8178, 0.2263, 0.9013], ["O", 0.123, 0.7481, 0.8659], ["Si", 0.8038, 0.8542, 0.7342], ["Ti", 0.2808, 0.6059, 0.6632], ["O", 0.4954, 0.1557, 0.7989], ["O", 0.6289, 0.0233, 0.9734], ["O", 0.5868, 0.8605, 0.8592], ["N", 0.6739, 0.3784, 0.6265]]}, "definitions": "The barrier for holes is the channel's valence edge less the insulator's, and that for electrons is the insulator's conduction edge less the channel's. By our own rule, the glass's valence edge passes over one filled level for every 20 anions, which in oxides usually puts it 0.2 to 0.7 eV under the highest, and with nitrogen can put it further. Its conduction edge passes over up to as many empty levels that are spread over fewer than ten atoms.", "run_times": ["r²SCAN and HSE06 on the channel's crystal (4 atoms): 11 s on 16 vCPUs (Intel Xeon).", "melt, quench and vibrations of the glass with PET-MAD, 6 runs (116 atoms): 2,561 to 2,648 s each on 4 vCPUs (AMD EPYC).", "r²SCAN relaxation of the glass in the DFT code, 6 runs (116 atoms): 139 to 370 s each on 16 vCPUs (Intel Xeon).", "levels of the glass in the DFT code, once with HSE06 and twice with dielectric-dependent PBE0, 6 runs (116 atoms): 276 to 743 s each on 16 vCPUs (Intel Xeon).", "melt and quench of the insulator on the channel with PET-MAD, 10 runs (293 atoms): 1,291 to 1,917 s each on 16 vCPUs (AMD EPYC).", "r²SCAN relaxation of the stack in the DFT code, 10 runs (383 atoms): 538 to 1,425 s each on 16 vCPUs (Intel Xeon)."]}